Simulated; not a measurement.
{"material": "amorphous SiO₂/largely crystalline HfO₂ with an oxide layer of 75% Dy and 25% Ge", "family": "dipole layers between amorphous silica and largely crystalline hafnia", "design": {"dopant": "Ge", "codopant": "Dy", "share": 75}, "added_cations_1e14_per_cm2": {"Dy": 5.44, "Ge": 1.81}, "method": "Learned potentials made this structure. NEP89 quenched the two films, and PET-MAD relaxed them, and then, with every mass set to 25 u, melted the middle of the stack at 5000 K, held it at 3200 K for 4.5 ps, cooled it to 1400 K in 9 ps and then to 100 K, and relaxed it. r²SCAN in our DFT code at 500 eV (PAW, Γ point, dipole correction) then relaxed it for up to 12 steps, towards 0.12 eV/Å. Atoms tagged 0 stayed where the potentials put them, and those tagged 2 moved as one body. The undoped stacks' and crystalline oxides' values were calculated beforehand in our DFT code, with the same PAW files. A threshold shift is the vacuum step of a blank, which is the same stack with a layer of HfO₂, less this stack's. The learned potential is poor for open 4f shells, so it melted Y in place of Dy, and only the DFT relaxation tells the two apart. There Dy is trivalent, with its 4f electrons held in the core, so their levels are left out of the gap.", "check_against_measurements": "This method missed its check: for six elements, differences between mean shifts were 0.32 V off, where 0.25 was allowed and predicting no change gives 0.44. That supports a large change's direction, and not its size. The other quantities are unchecked. Measured with Dy alone, in other stacks: about −0.25 V from a 1 nm cap, of which an unknown share reached the interface (Van Elshocht et al., Journal of Vacuum Science and Technology B 27, 209, 2009). No measured shift was compared for Ge.", "limits": "There is no silicon channel, gate metal or fixed charge, and the layer was put at the interface by hand. The potentials have no explicit long-range electrostatics. PET-MAD's energies favour large dipoles more than r²SCAN's do, so it probably exaggerates differences between layers. The slab's free faces can set its gap. The melt's height is fixed by an assumed volume for each oxide, which the added thickness mostly repeats.", "note": "This is one small glass. Its step scatters from glass to glass by 0.6 to 1.2 V, depending on the layer, so only the mean of many is a prediction. A state's shares are as our DFT code divides it among the atoms, and another division would give other shares.", "caution": "Some of these results are doubtful; see the notes after them.", "zero_of_the_shifts": "The blank only adds HfO₂ to HfO₂, which should shift nothing, yet its vacuum step lies 0.26 ± 0.05 V from that of the stack with no layer, for an unknown cause. So the zero of these shifts is unsure by about that much, and those from the blank were mostly more negative than the measured ones.", "threshold_shift_of_all_cells_V": {"mean": -0.312, "standard_error": 0.073, "cells": 125, "mean_from_the_stack_with_no_layer": -0.043}, "r2SCAN": {"vacuum_step_hafnia_less_silica_eV": -1.328, "slab_gap_eV": 3.737, "highest_filled_state_shares": {"Si": 0.03, "O": 0.95, "Hf": 0.0, "Ge": 0.0, "Dy": 0.02}, "lowest_empty_state_shares": {"Si": 0.0, "O": 0.42, "Hf": 0.56, "Ge": 0.01, "Dy": 0.01}, "threshold_shift_V": -0.814, "largest_force_left_eV_per_angstrom": 0.271, "dopants": {"Dy": {"effective_coordination_number": 5.29, "oxygen_bond_angstrom": 2.247, "share_of_its_oxygens_on_Si": 0.69, "share_of_its_oxygens_on_Hf": 0.38}, "Ge": {"effective_coordination_number": 4.3, "oxygen_bond_angstrom": 1.805, "share_of_its_oxygens_on_Si": 0.38, "share_of_its_oxygens_on_Hf": 0.5}}, "Si_O_Si_bridges": 38, "oxygens_on_one_Si": 19, "O_O_bonds": 0}, "structure_from_the_learned_potentials": {"cell_angstrom": [10.5, 10.5, 29.0], "elements": "Si Si O O O Si O Si Si O O Si O O Si O O O O O O Si O O Si Si Si Si O O O Si O O O O Si O Si O O O O O Si O O O Si O O Si O Si O O Si O O O Si O Si O O O O O Si O Si O Hf O Hf O O O O O O O O O Hf Hf Hf Hf O O O O O O O Hf Hf Hf O O O O O Hf Hf O O O O Hf O Hf O O O Hf O Hf Hf O Hf O O Hf O O O O Hf Hf Hf O Hf O O O O O Hf O Hf O O O Ge Dy Ge O Dy Dy O Dy Dy O O O O Dy O O O O O O O", "tags": "110100111011100001001011010000100110001000000011011111000101111100111011111111111121212121222112112221222221222212122122121212212121112121111222111111111111111111111", "positions_angstrom": [[5.451, 9.072, 15.035], [5.739, 7.541, 9.388], [6.332, 1.3, 5.083], [2.917, 5.876, 12.36], [5.314, 8.679, 8.29], [4.929, 1.329, 5.936], [6.6, 4.286, 13.713], [8.482, 4.947, 10.108], [9.73, 2.683, 15.21], [9.841, 3.925, 6.81], [7.372, 5.0, 11.286], [2.922, 0.148, 13.776], [1.516, 3.558, 11.531], [1.359, 10.039, 5.329], [8.41, 9.022, 7.277], [3.289, 8.158, 5.51], [5.456, 6.79, 6.306], [10.399, 1.48, 11.032], [3.045, 9.826, 7.522], [9.927, 9.384, 6.848], [4.47, 6.512, 9.988], [8.284, 3.799, 7.271], [9.794, 4.222, 10.737], [10.041, 1.067, 15.356], [10.483, 0.13, 5.974], [9.303, 7.425, 13.855], [7.74, 1.018, 5.857], [6.879, 6.454, 7.0], [4.402, 2.863, 6.016], [0.426, 1.409, 6.844], [9.354, 6.745, 15.449], [3.821, 6.833, 6.289], [3.861, 0.31, 5.246], [6.397, 4.308, 16.247], [8.109, 2.493, 14.812], [8.003, 7.577, 6.672], [0.567, 2.962, 7.236], [3.082, 6.84, 7.767], [0.402, 2.905, 10.525], [7.867, 2.301, 6.844], [8.279, 9.181, 8.869], [9.19, 0.723, 5.103], [6.716, 6.516, 8.62], [3.444, 5.372, 5.662], [4.472, 10.071, 8.296], [1.948, 3.514, 6.662], [2.986, 1.663, 14.261], [4.058, 10.263, 9.844], [2.856, 9.693, 5.892], [8.946, 6.535, 9.877], [7.862, 6.633, 13.479], [3.288, 5.746, 8.904], [5.485, 6.279, 12.489], [6.648, 3.274, 15.014], [8.104, 3.951, 8.863], [0.556, 2.949, 8.854], [3.469, 4.04, 6.612], [0.025, 6.758, 13.102], [7.447, 10.14, 6.639], [9.18, 8.707, 11.299], [6.887, 5.543, 12.736], [3.22, 0.196, 12.206], [4.128, 6.718, 11.807], [4.029, 8.312, 11.67], [3.98, 4.497, 8.117], [5.157, 0.792, 7.47], [1.947, 5.594, 9.643], [6.713, 8.017, 10.568], [3.176, 9.575, 11.045], [7.414, 4.981, 6.576], [8.33, 8.103, 10.145], [1.668, 9.132, 10.821], [7.586, 6.628, 19.782], [0.152, 3.33, 14.088], [7.646, 1.421, 19.756], [7.652, 5.349, 18.132], [7.505, 7.914, 18.092], [4.099, 8.009, 18.265], [9.662, 0.403, 19.557], [7.56, 0.018, 18.221], [5.933, 8.011, 20.196], [9.376, 2.808, 20.222], [2.399, 9.679, 23.909], [5.545, 7.497, 15.345], [2.397, 2.995, 22.383], [2.222, 4.523, 17.563], [5.896, 8.244, 22.389], [9.191, 9.26, 18.522], [4.147, 6.84, 21.903], [5.91, 2.785, 20.232], [9.398, 9.675, 23.914], [7.646, 9.362, 22.096], [2.396, 1.618, 23.856], [9.217, 8.046, 20.225], [5.876, 0.259, 20.026], [4.149, 0.329, 23.481], [2.444, 9.282, 18.426], [9.333, 4.044, 18.446], [2.397, 6.869, 23.858], [0.647, 9.362, 22.093], [0.65, 6.841, 21.902], [5.841, 5.475, 19.912], [0.647, 4.112, 22.09], [5.897, 2.995, 22.383], [7.648, 0.328, 23.482], [2.395, 4.427, 23.91], [7.646, 6.842, 21.903], [2.217, 5.571, 19.538], [4.146, 1.591, 21.899], [7.648, 5.578, 23.482], [0.65, 1.59, 21.898], [9.397, 2.994, 22.383], [9.621, 3.648, 16.488], [5.898, 4.423, 23.912], [2.169, 0.289, 19.708], [4.147, 5.579, 23.484], [7.648, 1.59, 21.899], [5.82, 9.347, 18.541], [0.648, 5.578, 23.481], [9.398, 6.865, 23.856], [0.764, 1.754, 19.832], [4.148, 4.113, 22.095], [2.421, 8.012, 20.243], [9.397, 8.244, 22.387], [7.653, 2.797, 18.307], [4.15, 9.365, 22.092], [9.397, 1.614, 23.852], [9.45, 5.538, 19.903], [2.398, 8.245, 22.386], [4.147, 1.45, 19.788], [0.648, 0.329, 23.479], [0.584, 8.399, 18.488], [4.047, 6.557, 19.686], [0.797, 3.232, 18.443], [5.897, 9.673, 23.917], [1.257, 8.164, 15.846], [9.398, 4.425, 23.91], [2.535, 2.718, 20.324], [5.884, 4.022, 18.438], [5.73, 1.985, 15.209], [0.611, 6.775, 19.759], [5.898, 1.613, 23.85], [7.648, 4.113, 22.093], [5.894, 6.864, 23.858], [0.536, 9.884, 15.649], [7.172, 6.425, 16.2], [0.53, 6.619, 16.096], [2.742, 3.209, 16.22], [7.801, 0.198, 15.463], [0.092, 10.075, 12.02], [3.956, 9.751, 14.679], [0.89, 5.739, 11.438], [3.922, 1.358, 16.325], [4.154, 5.182, 18.022], [9.512, 9.511, 16.569], [1.805, 10.483, 16.796], [9.418, 9.035, 14.008], [2.181, 3.715, 14.06], [1.746, 5.432, 15.669], [5.85, 9.828, 16.459], [4.119, 0.031, 18.226], [4.52, 2.538, 18.128], [6.598, 9.639, 14.072], [0.353, 5.864, 17.729], [1.383, 10.087, 13.988]]}, "structure_after_r2SCAN": {"cell_angstrom": [10.5, 10.5, 29.0], "elements": "Si Si O O O Si O Si Si O O Si O O Si O O O O O O Si O O Si Si Si Si O O O Si O O O O Si O Si O O O O O Si O O O Si O O Si O Si O O Si O O O Si O Si O O O O O Si O Si O Hf O Hf O O O O O O O O O Hf Hf Hf Hf O O O O O O O Hf Hf Hf O O O O O Hf Hf O O O O Hf O Hf O O O Hf O Hf Hf O Hf O O Hf O O O O Hf Hf Hf O Hf O O O O O Hf O Hf O O O Ge Dy Ge O Dy Dy O Dy Dy O O O O Dy O O O O O O O", "tags": "110100111011100001001011010000100110001000000011011111000101111100111011111111111121212121222112112221222221222212122122121212212121112121111222111111111111111111111", "positions_angstrom": [[5.942, 9.86, 15.034], [5.808, 7.586, 9.391], [6.332, 1.3, 5.083], [3.212, 5.844, 12.468], [5.314, 8.679, 8.29], [4.929, 1.329, 5.936], [6.596, 4.64, 13.668], [8.53, 5.017, 10.068], [10.283, 3.507, 15.14], [9.841, 3.925, 6.81], [7.462, 5.211, 11.288], [3.354, 0.763, 13.775], [1.537, 3.284, 11.366], [1.359, 10.039, 5.329], [8.41, 9.022, 7.277], [3.289, 8.158, 5.51], [5.456, 6.79, 6.306], [10.021, 1.556, 10.964], [3.045, 9.826, 7.522], [9.927, 9.384, 6.848], [4.546, 6.578, 10.027], [8.284, 3.799, 7.271], [9.825, 4.276, 10.716], [10.522, 1.892, 15.366], [10.483, 0.13, 5.974], [9.628, 7.669, 13.682], [7.74, 1.018, 5.857], [6.879, 6.454, 7.0], [4.402, 2.863, 6.016], [0.426, 1.409, 6.844], [9.846, 7.179, 15.355], [3.821, 6.833, 6.289], [3.861, 0.31, 5.246], [6.943, 5.152, 16.192], [8.658, 3.417, 14.726], [8.003, 7.577, 6.672], [0.567, 2.962, 7.236], [3.082, 6.84, 7.767], [0.298, 2.843, 10.463], [7.867, 2.301, 6.844], [8.279, 9.181, 8.869], [9.19, 0.723, 5.103], [6.716, 6.516, 8.62], [3.444, 5.372, 5.662], [4.472, 10.071, 8.296], [1.948, 3.514, 6.662], [3.543, 2.299, 14.234], [4.196, 10.354, 9.843], [2.856, 9.693, 5.892], [8.971, 6.579, 9.736], [8.142, 6.819, 13.498], [3.327, 5.773, 8.939], [5.667, 6.692, 12.499], [7.139, 4.004, 15.064], [8.104, 3.951, 8.863], [0.556, 2.949, 8.854], [3.469, 4.04, 6.612], [0.301, 6.956, 12.914], [7.447, 10.14, 6.639], [9.315, 8.704, 11.251], [7.036, 5.872, 12.707], [3.774, 0.463, 12.267], [4.241, 6.866, 11.81], [3.904, 8.412, 11.676], [3.98, 4.497, 8.117], [5.157, 0.792, 7.47], [2.087, 5.702, 9.852], [6.793, 8.068, 10.556], [3.341, 9.875, 11.145], [7.414, 4.981, 6.576], [8.416, 8.124, 10.122], [1.788, 9.779, 10.941], [8.137, 7.487, 19.757], [0.779, 4.143, 14.035], [8.212, 2.29, 19.713], [8.193, 6.197, 18.108], [8.06, 8.768, 18.067], [4.648, 8.834, 18.267], [10.201, 1.277, 19.471], [8.1, 0.886, 18.134], [6.485, 8.883, 20.185], [9.918, 3.684, 20.188], [2.95, 10.584, 23.878], [6.102, 8.286, 15.269], [2.948, 3.899, 22.352], [2.767, 5.341, 17.607], [6.448, 9.148, 22.358], [9.73, 10.109, 18.454], [4.698, 7.745, 21.872], [6.475, 3.679, 20.208], [9.95, 10.58, 23.883], [8.198, 10.267, 22.065], [2.948, 2.523, 23.825], [9.761, 8.939, 20.183], [6.462, 1.14, 20.002], [4.7, 1.234, 23.45], [2.986, 10.112, 18.48], [9.879, 4.908, 18.386], [2.949, 7.774, 23.828], [1.199, 10.267, 22.062], [1.201, 7.746, 21.871], [6.398, 6.351, 19.886], [1.198, 5.017, 22.06], [6.448, 3.9, 22.352], [8.2, 1.233, 23.451], [2.946, 5.332, 23.879], [8.197, 7.747, 21.872], [2.742, 6.456, 19.501], [4.697, 2.496, 21.868], [8.199, 6.483, 23.451], [1.201, 2.495, 21.867], [9.949, 3.899, 22.352], [10.221, 4.44, 16.446], [6.45, 5.328, 23.881], [2.685, 1.161, 19.704], [4.698, 6.483, 23.453], [8.2, 2.495, 21.868], [6.365, 10.194, 18.553], [1.199, 6.483, 23.45], [9.949, 7.77, 23.825], [1.301, 2.621, 19.817], [4.699, 5.018, 22.064], [2.956, 8.881, 20.226], [9.949, 9.149, 22.356], [8.215, 3.644, 18.253], [4.702, 10.27, 22.061], [9.949, 2.519, 23.821], [9.982, 6.405, 19.889], [2.95, 9.15, 22.355], [4.705, 2.327, 19.773], [1.2, 1.234, 23.448], [1.117, 9.246, 18.444], [4.6, 7.4, 19.675], [1.33, 4.093, 18.437], [6.448, 10.577, 23.886], [1.664, 8.89, 15.751], [9.949, 5.33, 23.879], [3.093, 3.609, 20.272], [6.438, 4.864, 18.417], [6.422, 2.652, 15.523], [1.12, 7.638, 19.729], [6.45, 2.518, 23.82], [8.199, 5.018, 22.062], [6.446, 7.769, 23.827], [1.07, 10.669, 15.669], [7.718, 7.246, 16.15], [1.003, 7.333, 16.028], [3.346, 3.928, 16.34], [8.205, 1.13, 15.614], [0.042, 10.277, 12.017], [4.393, 10.442, 14.774], [1.072, 5.38, 11.676], [4.473, 2.02, 16.346], [4.698, 5.989, 18.04], [9.993, 10.277, 16.461], [2.333, 11.236, 16.805], [9.637, 9.254, 13.83], [2.876, 4.415, 14.287], [2.309, 6.181, 15.724], [6.286, 10.576, 16.499], [4.643, 0.848, 18.292], [5.151, 3.324, 18.098], [7.071, 10.58, 14.153], [0.834, 6.684, 17.713], [1.761, 10.822, 13.986]]}, "notes_on_the_results": {"known_limit": "Where our DFT code holds a lanthanide's 4f shell in the core, it uses pslibrary's PAW files with an added f projector. That projector was set by agreement with VASP, so a repeat in VASP isn't wholly independent. "}, "run_times": ["melt and quench of 2 cells with the learned potential PET-MAD, 64 runs (165 atoms): 2,456 to 5,057 s each on 4 vCPUs (AMD EPYC, Intel Xeon).", "r²SCAN relaxation in our DFT code, 128 runs (165 atoms): 150 to 1,393 s each on 16 vCPUs (AMD EPYC, Intel Xeon).", "HSE06 single point in our DFT code, 3 runs (165 atoms): 461 to 1,679 s each on 16 vCPUs (AMD EPYC, Intel Xeon)."]}